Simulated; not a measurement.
{"formula": "La3AlVSe7", "space_group": "P6_3", "property": "refractive index and optical absorption", "method": {"name": "r²SCAN+rVV10 by independent particles, moved to HSE06's gap, without excitons, local fields, phonons or spin–orbit coupling", "program": "dft", "known_error": "We have no test on magnets, and in our tests on 54 other crystals with direct gaps over 1.2 eV, it missed the refractive index measured below the gap by 3% on average."}, "notes": ["In a magnet one shift for all transitions is crude, and those within an ion's own shell, which colour many such crystals, are missing. r²SCAN+rVV10 misplaces the f levels of La, so the transitions from or to them are unreliable.", "HSE06 can open a false gap in a magnetic chalcogenide, pnictide or intermetallic compound of V, Cr, Fe, Co or Ni that is really a metal, or make a real gap far too wide: in one of our tests three times the measured one.", "The onsets share the error of HSE06's gap. In our tests on 44 magnetic insulators of 3d metals, HSE06 missed the measured gap, mostly an edge of absorption, by 0.7 eV on average, and was usually too wide.", "Coordinates of k are in the reciprocal axes of the conventional cell.", "The remaining notes are on the crystal's structure and ground state.", "Without a U, the gap in r²SCAN+rVV10 of a compound with moments on an open d shell can be several times too narrow.", "r²SCAN+rVV10 can choose the wrong magnetic order, or give one to a crystal that really has none."], "structure": {"cell": {"a": 10.468, "c": 6.445}, "sites": [["La", "6c", 0.1544, 0.3759, 0], ["Al", "2b", "1/3", "2/3", 0.4177], ["V", "2a", 0, 0, 0.315], ["Se", "2b", "1/3", "2/3", 0.7826], ["Se", "6c", 0.098, 0.2341, 0.5666], ["Se", "6c", 0.0915, 0.5684, 0.2777]], "relaxed_in": "r²SCAN+rVV10", "starting_structure": "a guess, made by putting other elements into another crystal's structure, and relaxing or resizing it with learned potentials"}, "values": {"refractive_index_at_long_wavelengths": 2.59, "electronic_permittivity": 6.73, "refractive_index_at_589_nm": 2.77, "refractive_index_at_589_nm_by_polarisation": {"across c": 2.76, "along c": 2.77}, "birefringence_at_long_wavelengths": 0.003, "birefringence_at_589_nm": 0.01, "abbe_number": null, "onset_of_direct_absorption_at_1_per_μm_eV": 2.88, "onset_above_band_gap_eV": 0.32, "onset_of_direct_absorption_at_10_per_μm_eV": 3.44, "direct_absorption_at_589_nm_per_μm": 0, "efficiency_of_an_ideal_solar_cell_0.5_μm_thick_by_direct_absorption_percent": 7.2}, "ground_state": {"method": "r²SCAN+rVV10", "program": "dft", "energy_above_hull_meV_per_atom": 0, "magnetic_order": "antiferromagnetic"}, "notes_on_the_results": {"notes": ["Every transition is moved up by 0.97 eV, which makes the least direct gap 2.56 eV, as in HSE06. That is also its band gap.", "The transition across r²SCAN+rVV10's least direct gap, at a point near k = (0.32, 0.34, 0.49), is weak: its Kane energy 2|p|²/m is 0.03 eV, as a mean over polarisations (0.04 across c and 0.00 along c). That is summed over the 2 transitions within about 0.03 eV of the lowest. The first transition at that point whose mean Kane energy is 1 eV or more lies 1.60 eV higher.", "Direct absorption that is under 1 per μm, but can still matter in a thick piece, begins at the least direct gap of 2.56 eV.", "Up to 10 eV, the mean ε₂, smoothed by 0.1 eV, has peaks of 10 at 5.6 eV and 10 at 6.7 eV.", "The mean index rises by 0.1714 from 656 to 486 nm, for an Abbe number of 10.3, which doesn't count, since the crystal absorbs at or near those wavelengths.", "Sunlight (AM1.5G) offers 5.5 mA/cm² above the band gap of 2.56 eV, of which a film 500 nm thick on a mirror, with no reflection at its front, absorbs 3.5. With only the radiative loss of a perfect absorber with that gap, a film's efficiency would be 7.2%."]}, "run_times": {"this_property": ["HSE06 single point with band energies (24 atoms, 16 k-points, bands at 3 k-points, spin-polarised): 2.5 min on 32 vCPUs (AMD EPYC).", "r²SCAN+rVV10 single point with independent-particle optics (24 atoms, 96 k-points, 354 bands, k·p interpolation between the k-points, spin-polarised): 3.9 min on 16 vCPUs (AMD EPYC).", "r²SCAN+rVV10 single point with independent-particle optics (24 atoms, 96 k-points, 1 k-point for the optics, 124 empty bands, spin-polarised): 3.3 min on 16 vCPUs (AMD EPYC).", "Together these used 3.3 vCPU-hours."]}}